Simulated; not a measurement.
{"step": "Rh(EtCp)(cod)* → Rh(EtCp)* + cod*", "covered_by": "CO*, 9 in the cell, or 5.7 a nm²", "abbreviations": {"EtCp": "ethylcyclopentadienyl, C7H9", "cod": "1,5-cyclooctadiene, C8H12"}, "face": "Rh(111)", "about": "Part of a network of reactions for the thermal atomic layer deposition of Rh on itself. The slab was cut from the crystal at rev-vdW-DF2's lattice (a = 3.811 Å), and is 6.6 Å thick, with its lowest 50% of atoms held. In rev-vdW-DF2's tests of this slab with Cl, CO and an adatom, a finer k-mesh than the energies' moved an energy of adsorption by up to 0.01 eV (0.6%), a wider cell (where the site was the same) by 0.04 eV (2.1%), and more held layers by 0.06 eV (3.0%), where the percentages are of those energies' mean size. The clean slab has no moment in rev-vdW-DF2, but r²SCAN+rVV10 has a magnetic state that is 3 meV an atom lower, which isn't used.", "method": "Plane-wave PAW DFT in our DFT code. rev-vdW-DF2 made the structures and vibrations, from starts that learned potentials proposed, and r²SCAN+rVV10, optB88-vdW and RPBE are single points on those structures. optB88-vdW is close kin to rev-vdW-DF2, so their agreement shows little. RPBE has no dispersion, so it binds large fragments too weakly, to the slab and to each other. A star marks what is adsorbed. Energies are electronic, with no zero-point energy unless they say so. PET-MAD ran with D3 dispersion. The slab is Rh100, with its lowest 50 atoms held, in a cell of 1.57 nm² by 25 Å, with a dipole correction. Its k-mesh is 2×2 shifted for structures and 3×3 for energies, which are extrapolated from a Gaussian smearing of 0.2 eV. Each energy had a search for lower electronic states. rev-vdW-DF2's also tested for a magnet, and the other methods have spin only where it found one. In a bond or a structure the slab's atoms are marked (s) and the layer's (l), and z is from the slab's highest atom under the layer alone. Atoms count as bonded within 1.22 times the sum of their covalent radii plus 0.1 Å, and hollows of different stacking aren't told apart. Wavenumbers are with the slab held still, so by the reduced mass the stretch of a bond to one of its atoms is too low, by up to about half where that atom is much the lighter. The layer is held still too, so the stretch of a heavy atom's bond to one of its light atoms can be several times too low. The layer's copies are spectators, and whatever the equation names is added to them. Every structure has that same count, which stay whole on the slab but are arranged anew, and its energy is taken against the layer alone, as its own search arranged it, which needn't be the lowest way. What is added can squeeze the spectators into the rest of a small cell, which can cost more than on a wide face at this coverage. Only a metal atom that is added, bare or in a complex, may bond to spectators, and not if one of its ligands is their like. Any other bond to one counts as another species, and so as another step. Whether such a layer would form, or last at a process's temperature, isn't tested here. Each reactant and product is at its lowest found, in a cell of its own with the whole layer. But Rh(EtCp)(cod)* was sought by landing the free molecule, so a lower form may lie behind a barrier. A path may pass through such a form, and the values still count from the given one.", "the_layer_alone_in_rev-vdW-DF2": {"copies_by_their_bonds": {"C to 3 Rh": 9}}, "search": "The learned potential PET-MAD began 64 scans, tried tops in 96 further arrangements of the spectators, and refined the lowest. DFT tried 3 of its lowest paths, and a lower one may exist. Moves between sites, of the spectators too, are taken to be faster than the step.", "known_errors": ["Against 15 barriers of small molecules on Ru, Rh, Ir and NiAl, derived from measurements (three are those of functionals that match molecular beams, one of them RPBE), the mean absolute error was 0.41 eV (46% of the mean size) in rev-vdW-DF2, 0.50 (55%) in r²SCAN+rVV10, 0.35 (39%) in optB88-vdW and 0.16 (18%) in RPBE. On average rev-vdW-DF2 put the 7 from the gas 0.56 eV (77%) too low, the 5 splittings on the surface 0.29 eV (31%) too low and the 3 recombinations 0.28 eV (22%) too high. In rev-vdW-DF2, 29 differences between them of over 0.2 eV (0.87 on average) were 58% off, and 86% had the right sign. So rev-vdW-DF2 missed our pass mark (0.2 eV and 25%, with differences under 50% off and 85% right in sign). RPBE met it. Trends between faces are barely tested. No measured case had a halogen, a precursor or a large ligand, or was on Mo or a silicide.", "In all 26 whole reactions that were checked against tabulated enthalpies (of metal halides, carbonyls and RuO₄), all four methods put the way from the gaseous precursor to the film too far uphill, by a mean 1.6 to 1.9 eV a molecule (47% to 57% of the mean size). Their spread doesn't show this error, and how it's shared among the steps is unknown.", "That check is of clean faces. Among spectators only two values were checked, water's binding among O on Ru and CO's barrier to burning among O on Rh (with 0.44 of a layer, against the measured 0.5), and the mean absolute error was 0.18 eV (20% of the mean size) in rev-vdW-DF2, 0.33 (37%) in r²SCAN+rVV10, 0.18 (21%) in optB88-vdW and 0.27 (30%) in RPBE. These are too few for a pass.", "A lower arrangement may exist. A fragment that is no step's reactant has seldom had such a start.", "Of 161 random states and tops on covered faces, a search twice as long from another seed found one lower by over 0.1 eV for 29 (18%), by 1.12 eV at most, and only a higher one for 25. It found one for 1 of the 2 that had none.", "In 14 random cases with no spin in the narrower cells, VASP's r²SCAN+rVV10 gave the saddles' heights over their two ends within 0.008 eV of this program's on average (1.0% of their mean size), and 0.04 eV at worst."], "outcome": "The top is a saddle that was converged on DFT's forces, with a negative curvature along its mode. DFT relaxations from its two sides gave the structures before and after it. Those could stop at 0.05 eV/Å, so either may be a shelf and no true minimum. It's the highest point of a path of several stages, not all of which DFT followed. The reactants are still whole on both sides of this saddle, so it only changes how they're bound. A further search went on from there towards the products, and its top lies 1.05 eV lower in rev-vdW-DF2.", "top_above_the_reactants_eV": {"covered": {"rev-vdW-DF2": 2.03, "r²SCAN+rVV10": 2.04, "optB88-vdW": 1.82, "RPBE": 2.45, "range": "0.63 eV, 30% of their mean size (0.22 eV without RPBE)"}, "clean": {"rev-vdW-DF2": 1.54, "r²SCAN+rVV10": 1.59, "optB88-vdW": 1.46, "RPBE": 1.86}}, "top_above_the_free_molecule_eV": {"covered": {"rev-vdW-DF2": -0.55, "r²SCAN+rVV10": -1.08, "optB88-vdW": -0.91, "RPBE": 2.47, "range": "3.55 eV, 283% of their mean size (0.53 eV without RPBE)", "signs": "differ, but only by RPBE's"}, "clean": {"rev-vdW-DF2": -0.02, "r²SCAN+rVV10": -0.37, "optB88-vdW": -0.16, "RPBE": 2.23}}, "rise_of_the_top_from_the_clean_face_eV": {"rev-vdW-DF2": -0.53, "r²SCAN+rVV10": -0.71, "optB88-vdW": -0.75, "RPBE": 0.24, "range": "0.99 eV, 178% of their mean size (0.22 eV without RPBE)", "signs": "differ, but only by RPBE's"}, "rates": {"about": "By transition-state theory, at kT/h over the highest in free energy of the top and the two sides, with no tunnelling, diffusion or count of equivalent paths. Where two fragments meet, a constant is per site, and is to be multiplied by both coverages. The adsorbate's atoms vibrate harmonically on a rigid slab, with imaginary modes and those under 50 cm⁻¹ raised to that, which understates the entropy of what is loosely bound. They leave out the layer's own vibrations and the entropy of its arrangements. The products apart have no energy here, so no rise to them is counted.", "°C": [200, 300, 400], "forward": {"rev-vdW-DF2_zero_point_change_to_the_top_eV": -0.1, "rev-vdW-DF2_prefactor_over_the_top_at_300_°C_per_s": "6.6e+12", "log10_rate_constant_per_s": {"rev-vdW-DF2": [-7.9, -4.2, -1.6], "r²SCAN+rVV10": [-7.9, -4.3, -1.7], "optB88-vdW": [-5.6, -2.4, -0.1], "RPBE": [-12.3, -7.9, -4.8], "range": [6.7, 5.5, 4.7], "range_without_RPBE": [2.3, 1.9, 1.6]}}, "from_the_gas": {"about": "Of an ideal gas that is trapped at every collision, and then either leaves or takes this step, on 15 sites a nm². It assumes a free way to where the path begins, which may be a ready hole in the layer, so the real chance may be orders of magnitude lower.", "collisions_per_site_and_s_at_10_Pa": [4600.0, 4200.0, 3900.0], "log10_chance_per_collision_if_the_way_in_is_free": {"rev-vdW-DF2": [0.0, -0.2, -0.6], "r²SCAN+rVV10": [0.0, 0.0, 0.0], "optB88-vdW": [0.0, 0.0, 0.0], "RPBE": [-30.8, -26.3, -23.1], "range": [30.8, 26.3, 23.1], "range_without_RPBE": [0.0, 0.2, 0.6]}}}, "in_rev-vdW-DF2": {"apart": {"Rh(EtCp)(cod)*": "C to 1 Rh (×4)"}, "along_the_path": {"before": {"eV_against_the_top_on_the_structures_mesh": -1.07, "parting_Rh1–C28_Å": 2.14, "bonded": "C to 1 Rh"}, "top": {"eV_against_the_top_on_the_structures_mesh": 0.0, "parting_Rh1–C28_Å": 2.25, "bonded": "C to 1 Rh (×2)"}, "after": {"eV_against_the_top_on_the_structures_mesh": -0.86, "parting_Rh1–C28_Å": 2.25, "bonded": "Rh to 2 Rh; C to 1 Rh (×2); H to 1 Rh"}}, "at_the_top": {"bonds_to_the_slab_Å": {"C28–Rh(s)": [2.19], "C30–Rh(s)": [2.15]}, "own_bonds_Å": {"C2–C6": 1.54, "Rh1–C9": 2.22, "C6–C9": 1.49, "Rh1–C10": 2.19, "C9–C10": 1.45, "Rh1–C12": 2.2, "C10–C12": 1.44, "Rh1–C14": 2.19, "C12–C14": 1.42, "Rh1–C16": 2.2, "C9–C16": 1.42, "C14–C16": 1.45, "C18–C20": 1.36, "C20–C22": 1.49, "C22–C25": 1.55, "Rh1–C28": 2.25, "C25–C28": 1.52, "Rh1–H29": 1.92, "C28–H29": 1.19, "Rh1–C30": 2.38, "C28–C30": 1.47, "Rh1–H31": 1.93, "C30–H31": 1.18, "C30–C32": 1.53, "C18–C35": 1.5, "C32–C35": 1.53}, "bader_charge_e": 0.75, "bader_charges_e": {"Rh1": 0.46, "C2": 0.02, "C6": 0.06, "C9": -0.04, "C10": -0.07, "C12": -0.04, "C14": -0.07, "C16": -0.07, "C18": -0.05, "C20": -0.04, "C22": 0.04, "C25": 0.05, "C28": -0.23, "C30": -0.17, "C32": 0.04, "C35": 0.04}, "work_function_eV": {"the_layer_alone": 6.86, "with_it": 4.72}, "wavenumbers_cm-1": "165i 41 51 61 62 78 87 97 103 138 148 150 180 186 202 217 228 257 301 305 315 343 352 370 404 411 468 516 556 584 592 615 650 661 707 738 766 788 794 803 806 833 840 850 858 880 887 902 958 964 968 973 991 993 1020 1026 1033 1044 1065 1072 1114 1138 1170 1174 1191 1202 1209 1226 1239 1251 1275 1285 1293 1307 1316 1330 1348 1352 1369 1374 1388 1402 1406 1408 1422 1437 1443 1461 1467 1590 2114 2211 2820 2829 2908 2915 2945 2958 2961 2966 2981 3009 3029 3030 3031 3044 3056 3066 3138 3154 3169", "to_the_nearest_spectators_Å": ["H34–O(l) 2.18", "H13–O(l) 2.35", "H5–O(l) 2.57"], "structure_Å": "Rh1 0.00 0.00 3.17; C2 -0.85 -4.54 3.67; H3 -1.09 -4.60 4.74; H4 -1.80 -4.46 3.11; H5 -0.35 -5.48 3.38; C6 0.07 -3.35 3.38; H7 1.04 -3.46 3.90; H8 0.31 -3.34 2.29; C9 -0.58 -2.07 3.75; C10 -1.66 -1.42 3.03; H11 -2.11 -1.79 2.11; C12 -2.10 -0.27 3.77; H13 -2.89 0.42 3.48; C14 -1.30 -0.18 4.93; H15 -1.39 0.57 5.71; C16 -0.36 -1.29 4.92; H17 0.38 -1.51 5.69; C18 1.13 1.83 5.10; H19 0.39 1.72 5.89; C20 2.12 0.90 5.07; H21 2.07 0.09 5.81; C22 3.34 0.92 4.21; H23 4.16 0.40 4.73; H24 3.68 1.94 4.04; C25 3.18 0.20 2.85; H26 4.07 0.45 2.23; H27 3.22 -0.89 2.99; C28 1.90 0.49 2.08; H29 1.27 -0.49 1.83; C30 1.14 1.75 2.04; H31 -0.02 1.59 2.07; C32 1.54 3.00 2.83; H33 1.16 3.89 2.30; H34 2.63 3.09 2.83; C35 0.97 3.06 4.25; H36 -0.11 3.29 4.19; H37 1.43 3.92 4.78; Rh(s) 2.13 -0.06 -0.03; Rh(s) 0.82 2.22 -0.03; O(l) 4.78 3.23 2.48; O(l) -4.63 -0.83 2.53; O(l) 1.90 -6.39 2.57"}}, "notes": ["On the clean face, the reactants are still whole on both sides of the saddle, so it only changes how they're bound."], "doubts": ["The barrier to getting through the layer from the gas has no estimate here, and may be what limits this step."], "run_times": ["a search for a fragment's layers with the learned potential PET-MAD (162 atoms): 3,281 s on 16 vCPUs (AMD EPYC).", "anneals by molecular dynamics, and relaxations with a learned potential, and not DFT (118 atoms): 119 s on one shared H100.", "relaxations with a learned potential, and not DFT (118 atoms): 2 s on one shared H100.", "rev-vdW-DF2 relaxation of a slab in our DFT code, 4 runs (118 atoms): 148 to 1,410 s each on 16 vCPUs (AMD EPYC, Intel Xeon).", "rev-vdW-DF2 single point on a slab in our DFT code, with a search for lower electronic states, 3 runs (118 to 155 atoms): 72 to 2,156 s each on 16 vCPUs (AMD EPYC, Intel Xeon).", "a search for a fragment's poses with the learned potential PET-MAD (137 atoms): 1,999 s on 16 vCPUs (Intel Xeon).", "a search for a step's saddles with the learned potential PET-MAD, 3 runs (137 to 155 atoms): 4,802 to 7,867 s each on 16 vCPUs (AMD EPYC, Intel Xeon).", "a search for a fragment's poses among spectators with the learned potential PET-MAD (155 atoms): 630 s on 16 vCPUs (AMD EPYC).", "rev-vdW-DF2 search for a saddle and its ends in our DFT code, with the learned potential PET-MAD choosing the steps, 2 runs (155 atoms): 2,662 to 2,764 s each on 16 vCPUs (AMD EPYC).", "r²SCAN+rVV10 single point on a slab in our DFT code, with a search for lower electronic states, 2 runs (118 to 155 atoms): 504 to 923 s each on 16 vCPUs (AMD EPYC, Intel Xeon).", "optB88-vdW single point on a slab in our DFT code, with a search for lower electronic states, 2 runs (118 to 155 atoms): 162 to 163 s each on 16 vCPUs (AMD EPYC).", "RPBE single point on a slab in our DFT code, with a search for lower electronic states, 2 runs (118 to 155 atoms): 97 to 99 s each on 16 vCPUs (AMD EPYC).", "rev-vdW-DF2 force constants of an adsorbate by finite differences in our DFT code, 7 runs (155 atoms): 1,125 to 2,835 s each on 16 vCPUs (AMD EPYC, Intel Xeon)."]}